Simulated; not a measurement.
{"formula": "YNbSi", "space_group": "I4/mmm", "property": "Bader charges", "method": {"name": "r²SCAN, with Bader's analysis of the density", "program": "our DFT code", "known_error": "In our tests on over 100 crystals, our DFT code's and VASP's mean charges of an element differed by 0.01 e in the median, and by about 0.3 e at most, in perchlorates, where our DFT code's match a calculation with all the electrons."}, "notes": ["A Bader charge is not an oxidation state: in a salt it's usually smaller, and in an alloy it also counts how the atoms share the space.", "Our own script averages the atoms' charges, and gives any maximum of the density on a bond between two like atoms of a non-metal or metalloid to those atoms.", "Electrons between the atoms, as in an electride, count as an atom's unless the density has a maximum there.", "The remaining notes are on the crystal's structure and ground state.", "r²SCAN can give a metal moments that are too large, or that the real one lacks, and can choose the wrong order."], "values": {"mean_charges_e": {"Y": 1.51, "Nb": 0.4, "Si": -1.91}, "mean_basin_volumes_Å3": {"Y": 17.0, "Nb": 17.8, "Si": 27.3}}, "structure": {"cell": {"a": 3.977, "c": 15.709}, "sites": [["Y", "4e", 0, 0, 0.176], ["Nb", "4c", 0, 0.5, 0], ["Si", "4e", 0, 0, 0.3782]], "relaxed_in": "r²SCAN", "starting_structure": "a calculated one from the Alexandria database"}, "ground_state": {"method": "r²SCAN", "program": "our DFT code", "energy_above_hull_meV_per_atom": 39, "magnetic_order": "antiferromagnetic"}, "notes_on_the_results": {"notes": ["The remaining notes are on the crystal's structure and ground state.", "The crystal lies 39 meV per atom above another structure of this formula, one from OQMD in space group P4/nmm."]}, "run_times": {"this_property": ["Our DFT code, r²SCAN single point with Bader charges (12 atoms, 392 k-points, spin-polarised): 20 s on 16 vCPUs (AMD EPYC)."]}}